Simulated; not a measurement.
{"formula": "LaIrSn3", "space_group": "I4mm", "property": "Mössbauer parameters", "of": {"nucleus": "193Ir"}, "method": {"name": "r²SCAN", "program": "dft", "known_error": "These runs use's own PAW data, which differ from the ground state's."}, "notes": ["Spin–orbit coupling is left out, which can move the gradients at and beside Ir and Sn. In our tests it moved some heavy elements' by next to nothing, and Bi's in Bi₂Se₃ by over half."], "values": {"sites": {"Ir": {"isomer_shift_mm_per_s": -0.49, "quadrupole_splitting_mm_per_s": -1.33, "Vzz_1e21_V_per_m2": -8.59, "asymmetry": 0, "Vzz_axis": "along c (towards a neighbouring Sn)"}}}, "structure": {"cell": {"a": 4.794, "c": 10.992}, "sites": [["La", "2a", 0, 0, 0], ["Ir", "2a", 0, 0, 0.3304], ["Sn", "2a", 0, 0, 0.5618], ["Sn", "4b", 0, 0.5, 0.2361]], "relaxed_in": "r²SCAN", "starting_structure": "a calculated one from the Alexandria database"}, "ground_state": {"method": "r²SCAN", "program": "dft", "energy_above_hull_meV_per_atom": 29, "magnetic_order": "none"}, "notes_on_the_results": {"notes": ["The parameters are for atoms at rest. Velocities are for the γ ray of 73 keV. The splitting has the sign of eQVzz, for the ground level's tabulated quadrupole moment Q of +751 mb (Stone, IAEA, INDC(NDS)-0833, 2021).", "By Löwdin's projections in the DFT code, Ir's d orbitals hold 8.23 electrons, and dxy + dx²−y² − (dxz + dyz)/2 − dz² is −0.08, with z along the axis of Vzz. These counts move charge from anions to cations, so they compare only between sites with like neighbours, and to about 0.03 electron. A positive imbalance makes Vzz more positive, but uneven p orbitals, which aren't counted, often outweigh it.", "The isomer shift is against Ir metal, from the density at the nucleus by a straight line that is fitted to the measured shifts of 7 sites. So few sites make the known error itself unsure, and five of them are complex ions, which we calculated in salts of our own choice."]}, "run_times": {"this_property": ["r²SCAN single point with electric field gradients (5 atoms, 3,200 k-points): 4.2 min on 4 vCPUs (Intel Xeon).", "r²SCAN single point with electric field gradients on a coarser k-mesh as a check (5 atoms, 1,600 k-points): 21 s on 4 vCPUs (Intel Xeon).", "r²SCAN single point (5 atoms, 864 k-points): 41 s on 4 vCPUs (Intel Xeon).", "Together these used 21 vCPU-minutes."]}}